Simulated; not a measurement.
{"material": "amorphous Ta₀.₇La₀.₃O₂.₂ on monolayer MoSe₂", "family": "amorphous insulators on monolayer channels", "design": {"channel": "MoSe2", "host": "Ta", "guest": "La", "share": 0.3, "nitrogen": 0}, "what": "one periodic stack of amorphous Ta₀.₇La₀.₃O₂.₂ and monolayer MoSe₂, with two interfaces", "formula": "La11Mo12Ta25H8O83Se24", "method": "A stack is periodic, with one perfect trigonal prismatic sheet of 12 formula units between the two faces of a film of the insulator. The film was melted and quenched alone by the learned potential PET-MAD, with every mass set to 25 u, and four hydrogens on each face, which extra anions balance (two H₂O in an oxide). Restraints kept it within 21 Å, the anions apart, and each hydrogen on an anion near its face. That potential, with D3's dispersion, laid the sheet on the film and set the stack's height. Then r²SCAN+rVV10 relaxed its atoms for up to about eight steps at Γ, and r²SCAN at one other k-point lined up the sheet and the film's middle by the potentials at their atoms. The insulator's edges are medians over 6 cells of the glass alone, which PET-MAD quenched and r²SCAN relaxed. They are from PBE0 with 1/ε∞ of exact exchange, in one snapshot of PET-MAD's zero-point and 300 K vibrations. The sheet is cut from the 2H crystal, as r²SCAN+rVV10 relaxes that. Its edges are the free sheet's in HSE06, each moved as spin–orbit coupling moves r²SCAN's. The code is our DFT code, but for the crystal, the spin–orbit shifts and the glass's ε∞, which are VASP's.", "check_against_measurements": {"summary": "This method failed its check, against 20 barriers for holes by photoemission on MoS₂ and WS₂ of one or more layers. A change of insulator was 1.31 eV off (root mean square), where 0.5 was allowed and predicting no change gives 1.28. The values were 1.0 eV off, and the worst, one each of TiO₂ and ZnO, 2.5 eV. Three changes of channel on silica were 0.95 eV off, against 0.57. Six conduction edges by internal photoemission were from 0.4 eV too low to 1.4 eV too high. These figures are from before hydrogen was tethered to the anions in the melt. The channel's gap, which the barrier for electrons subtracts, is unchecked, as are the density, the permittivity and the bonds.", "properties": {}}, "caveats": ["The barriers rest on the dipoles of the film's faces, which the potential and the assumed amount of hydrogen set, and the standard errors leave that out. The potential feels no long-range field, and nothing keeps a film unpolarised. So a stack's barriers are for the film's middle, between faces whose own can differ by 2 eV. An insulator that is grown on a sheet may meet it quite differently, and its screening of the sheet's gap isn't included.", "A stack has a gap if r²SCAN gives it over 0.3 eV at its one k-point. The others are averaged in, and the mean is unsound if they are the majority.", "By our own rule, a cell is partly crystallised if its cations' strongest Bragg peak is over half a perfect crystal's. Glassy ones have 0.15 to 0.4 of it, and some lie between.", "The hybrid's gaps of these glasses can miss those of real films by about 2 eV either way. Silica's is 9.9 eV against a measured 8.9 (Afanas'ev and Stesmans, 2000).", "The quick quench leaves defects in some films, such as molecules of water, or silicon with under four anions."], "this_stack": {"electron_barrier_ev": 1.711, "hole_barrier_ev": 2.213, "r2scan_gap_at_one_k_point_ev": 1.991}, "mean_of_all_stacks": {"electron_barrier_ev": 1.493, "hole_barrier_ev": 2.435, "percent_with_a_gap": 100.0}, "partly_crystallised": false, "strongest_bragg_peak_of_the_cations": 0.232, "closest_pair_across_without_hydrogen": {"atoms": "Se–O", "angstrom": 3.0}, "hydrogens_on_no_anion": 0, "oxygens_with_two_or_more_hydrogens": 1, "quench_ps": 13.8, "structure_from_learned_potential": {"lattice_angstrom": [[11.46, 0.0, 0.0], [-5.73, 9.924, 0.0], [0.0, 0.0, 25.006]], "sites_fractional": [["Mo", 0.1563, 0.6463, 0.0528], ["Se", 0.8231, 0.3137, 0.9877], ["Se", 0.8259, 0.3161, 0.1197], ["Mo", 0.3255, 0.9806, 0.0522], ["Se", 0.9906, 0.6464, 0.9861], ["Se", 0.9908, 0.6492, 0.1189], ["Mo", 0.1567, 0.1481, 0.0516], ["Se", 0.8239, 0.8141, 0.9857], ["Se", 0.825, 0.8149, 0.118], ["Mo", 0.3231, 0.4813, 0.0524], ["Se", 0.9898, 0.1482, 0.9858], ["Se", 0.9913, 0.1472, 0.1184], ["Mo", 0.4899, 0.8138, 0.0528], ["Se", 0.1565, 0.4805, 0.986], ["Se", 0.1573, 0.4808, 0.1189], ["Mo", 0.4907, 0.3147, 0.0537], ["Se", 0.1591, 0.9813, 0.9854], ["Se", 0.1581, 0.9807, 0.116], ["Mo", 0.6575, 0.6478, 0.0523], ["Se", 0.3255, 0.3157, 0.9868], ["Se", 0.3217, 0.3137, 0.1187], ["Mo", 0.8247, 0.9816, 0.0522], ["Se", 0.4905, 0.6476, 0.9863], ["Se", 0.4907, 0.6474, 0.1185], ["Mo", 0.6578, 0.1488, 0.0542], ["Se", 0.3222, 0.8116, 0.987], ["Se", 0.3236, 0.814, 0.1189], ["Mo", 0.8246, 0.4816, 0.0532], ["Se", 0.4927, 0.1493, 0.9881], ["Se", 0.4894, 0.1474, 0.1199], ["Mo", 0.9906, 0.8133, 0.0514], ["Se", 0.6563, 0.4792, 0.9873], ["Se", 0.6576, 0.4826, 0.1193], ["Mo", 0.9915, 0.3146, 0.0527], ["Se", 0.6562, 0.9833, 0.9877], ["Se", 0.658, 0.9802, 0.1192], ["O", 0.612, 0.1482, 0.3471], ["O", 0.5883, 0.6954, 0.7949], ["O", 0.0339, 0.847, 0.8493], ["Ta", 0.861, 0.7141, 0.7004], ["Ta", 0.5891, 0.0394, 0.7136], ["Ta", 0.5846, 0.0554, 0.4104], ["Ta", 0.6781, 0.8195, 0.479], ["O", 0.8565, 0.1133, 0.3842], ["O", 0.6976, 0.3904, 0.5804], ["Ta", 0.6413, 0.4797, 0.6366], ["O", 0.2046, 0.7051, 0.8238], ["O", 0.2327, 0.7461, 0.4855], ["O", 0.4006, 0.2109, 0.8784], ["Ta", 0.5996, 0.3366, 0.3389], ["O", 0.4058, 0.5622, 0.724], ["Ta", 0.2228, 0.0251, 0.5281], ["O", 0.4932, 0.7103, 0.6426], ["O", 0.5954, 0.8924, 0.4284], ["O", 0.0929, 0.3424, 0.432], ["O", 0.9876, 0.3613, 0.3409], ["La", 0.8165, 0.6493, 0.3946], ["O", 0.2388, 0.3709, 0.3302], ["O", 0.781, 0.401, 0.776], ["Ta", 0.8931, 0.1316, 0.5568], ["O", 0.9457, 0.7057, 0.7631], ["O", 0.4899, 0.3535, 0.6687], ["O", 0.5255, 0.7227, 0.5266], ["La", 0.4586, 0.6173, 0.3726], ["O", 0.2142, 0.1919, 0.6712], ["O", 0.08, 0.0277, 0.23], ["Ta", 0.4203, 0.6014, 0.5838], ["O", 0.1888, 0.9103, 0.3617], ["O", 0.7069, 0.5383, 0.8586], ["Ta", 0.4559, 0.0996, 0.8468], ["O", 0.2701, 0.6341, 0.5798], ["O", 0.7757, 0.1757, 0.5929], ["Ta", 0.8354, 0.9465, 0.357], ["O", 0.8016, 0.8229, 0.7389], ["O", 0.8011, 0.7888, 0.5239], ["Ta", 0.7727, 0.4176, 0.8484], ["La", 0.8113, 0.776, 0.8353], ["Ta", 0.9213, 0.8454, 0.5821], ["O", 0.3335, 0.5585, 0.8547], ["O", 0.1542, 0.1628, 0.4095], ["La", 0.256, 0.9978, 0.6592], ["Ta", 0.0522, 0.2543, 0.3586], ["O", 0.1648, 0.2777, 0.8576], ["O", 0.446, 0.9673, 0.8892], ["O", 0.3075, 0.4315, 0.6334], ["O", 0.466, 0.8097, 0.7445], ["O", 0.9891, 0.5496, 0.5481], ["O", 0.5854, 0.4924, 0.3449], ["La", 0.552, 0.4192, 0.4923], ["O", 0.9944, 0.8775, 0.6681], ["Ta", 0.2089, 0.257, 0.596], ["Ta", 0.3311, 0.3726, 0.7144], ["O", 0.6932, 0.2164, 0.6907], ["La", 0.1184, 0.449, 0.8205], ["O", 0.9031, 0.2462, 0.7441], ["O", 0.6673, 0.8237, 0.3331], ["O", 0.932, 0.8489, 0.3297], ["O", 0.0305, 0.2204, 0.6184], ["O", 0.6195, 0.6524, 0.4394], ["Ta", 0.2166, 0.3031, 0.4668], ["Ta", 0.1529, 0.7128, 0.5557], ["O", 0.0855, 0.1834, 0.5246], ["O", 0.8272, 0.6782, 0.6165], ["O", 0.6919, 0.8796, 0.871], ["O", 0.4686, 0.2471, 0.3959], ["Ta", 0.1403, 0.8141, 0.7994], ["O", 0.647, 0.2444, 0.8678], ["O", 0.0292, 0.6464, 0.4082], ["O", 0.1605, 0.7602, 0.6279], ["La", 0.8946, 0.3911, 0.4273], ["O", 0.3315, 0.1945, 0.575], ["O", 0.6795, 0.1926, 0.4559], ["O", 0.3046, 0.7141, 0.3798], ["La", 0.2628, 0.6849, 0.6891], ["O", 0.7502, 0.4844, 0.4588], ["O", 0.5651, 0.2956, 0.2647], ["O", 0.3747, 0.4383, 0.4363], ["La", 0.4536, 0.7838, 0.842], ["Ta", 0.5887, 0.7429, 0.7237], ["O", 0.7971, 0.5122, 0.6848], ["O", 0.1049, 0.0205, 0.5862], ["O", 0.7797, 0.4311, 0.3552], ["O", 0.4423, 0.9697, 0.6691], ["O", 0.2636, 0.1326, 0.3258], ["O", 0.783, 0.0084, 0.5051], ["O", 0.9436, 0.4104, 0.6408], ["O", 0.9265, 0.3075, 0.5203], ["Ta", 0.286, 0.094, 0.4013], ["Ta", 0.2095, 0.7826, 0.4131], ["Ta", 0.1058, 0.9743, 0.2988], ["O", 0.2858, 0.992, 0.8099], ["La", 0.4266, 0.4171, 0.8545], ["La", 0.9639, 0.0973, 0.7047], ["O", 0.4109, 0.3372, 0.7717], ["O", 0.1748, 0.9497, 0.4561], ["O", 0.2982, 0.4043, 0.5364], ["Ta", 0.8767, 0.3811, 0.7159], ["O", 0.942, 0.4606, 0.8706], ["O", 0.1973, 0.8349, 0.7265], ["O", 0.1676, 0.3276, 0.7449], ["O", 0.3107, 0.9478, 0.558], ["O", 0.0325, 0.0608, 0.7993], ["O", 0.5443, 0.0705, 0.7826], ["O", 0.004, 0.0898, 0.3158], ["O", 0.6547, 0.6247, 0.6874], ["O", 0.8611, 0.9707, 0.6007], ["O", 0.0531, 0.5183, 0.7357], ["O", 0.1506, 0.8598, 0.2575], ["O", 0.0531, 0.8166, 0.5401], ["O", 0.6963, 0.9533, 0.7057], ["O", 0.8367, 0.8742, 0.4235], ["O", 0.3984, 0.9926, 0.4205], ["Ta", 0.8543, 0.3702, 0.5769], ["O", 0.5554, 0.5298, 0.5805], ["O", 0.3205, 0.191, 0.4775], ["H", 0.1053, 0.9931, 0.1996], ["H", 0.1832, 0.8086, 0.2762], ["H", 0.5644, 0.217, 0.2511], ["H", 0.2799, 0.3157, 0.3234], ["H", 0.1386, 0.2403, 0.893], ["H", 0.0626, 0.0029, 0.8165], ["H", 0.7284, 0.9542, 0.8956], ["H", 0.086, 0.149, 0.8199]]}, "structure_after_r2scan": {"lattice_angstrom": [[11.46, 0.0, 0.0], [-5.73, 9.924, 0.0], [0.0, 0.0, 25.006]], "sites_fractional": [["Mo", 0.1436, 0.6213, 0.0541], ["Se", 0.8103, 0.2875, 0.9884], ["Se", 0.8127, 0.29, 0.1215], ["Mo", 0.3128, 0.9551, 0.0539], ["Se", 0.9774, 0.6211, 0.9871], ["Se", 0.9778, 0.6227, 0.1206], ["Mo", 0.1441, 0.1218, 0.0535], ["Se", 0.8111, 0.788, 0.9868], ["Se", 0.812, 0.7887, 0.1201], ["Mo", 0.3106, 0.4555, 0.0544], ["Se", 0.9771, 0.1218, 0.9871], ["Se", 0.9774, 0.1209, 0.1202], ["Mo", 0.4772, 0.788, 0.0542], ["Se", 0.1438, 0.4547, 0.9875], ["Se", 0.1438, 0.455, 0.1208], ["Mo", 0.4771, 0.2886, 0.0556], ["Se", 0.1465, 0.9555, 0.9867], ["Se", 0.1448, 0.9539, 0.1184], ["Mo", 0.645, 0.6218, 0.0539], ["Se", 0.3124, 0.29, 0.9883], ["Se", 0.3086, 0.2879, 0.1212], ["Mo", 0.811, 0.9548, 0.0537], ["Se", 0.4781, 0.6215, 0.9874], ["Se", 0.4784, 0.6218, 0.1206], ["Mo", 0.6446, 0.1231, 0.0558], ["Se", 0.31, 0.7869, 0.9876], ["Se", 0.3109, 0.7876, 0.1207], ["Mo", 0.8115, 0.4553, 0.0544], ["Se", 0.4796, 0.1245, 0.9895], ["Se", 0.4767, 0.1214, 0.122], ["Mo", 0.9777, 0.7878, 0.0532], ["Se", 0.6428, 0.4526, 0.9884], ["Se", 0.6453, 0.4564, 0.1212], ["Mo", 0.9776, 0.2882, 0.0542], ["Se", 0.6433, 0.9578, 0.989], ["Se", 0.6447, 0.954, 0.121], ["O", 0.6207, 0.1699, 0.343], ["O", 0.5895, 0.6991, 0.7945], ["O", 0.0346, 0.8548, 0.848], ["Ta", 0.8644, 0.7224, 0.7002], ["Ta", 0.5914, 0.0449, 0.7142], ["Ta", 0.61, 0.072, 0.4041], ["Ta", 0.6802, 0.8278, 0.4787], ["O", 0.8318, 0.1089, 0.3781], ["O", 0.7004, 0.3979, 0.5804], ["Ta", 0.6452, 0.4874, 0.6364], ["O", 0.2028, 0.7058, 0.8232], ["O", 0.2432, 0.758, 0.4857], ["O", 0.4002, 0.2089, 0.8797], ["Ta", 0.6114, 0.3503, 0.3381], ["O", 0.4092, 0.5693, 0.7232], ["Ta", 0.2317, 0.0329, 0.5289], ["O", 0.4968, 0.7169, 0.6419], ["O", 0.5988, 0.8955, 0.4272], ["O", 0.0863, 0.3375, 0.4321], ["O", 0.9838, 0.3681, 0.3424], ["La", 0.8213, 0.6602, 0.3931], ["O", 0.2286, 0.3717, 0.3289], ["O", 0.7795, 0.4044, 0.7763], ["Ta", 0.8964, 0.1392, 0.5568], ["O", 0.9447, 0.7083, 0.7636], ["O", 0.4938, 0.3645, 0.6695], ["O", 0.5297, 0.7305, 0.5265], ["La", 0.4646, 0.6279, 0.3718], ["O", 0.2189, 0.1995, 0.671], ["O", 0.0963, 0.0481, 0.2313], ["Ta", 0.4235, 0.6071, 0.5836], ["O", 0.1941, 0.9223, 0.3614], ["O", 0.7051, 0.5381, 0.861], ["Ta", 0.4566, 0.0987, 0.848], ["O", 0.2708, 0.6382, 0.5791], ["O", 0.7779, 0.1838, 0.5919], ["Ta", 0.831, 0.9479, 0.3544], ["O", 0.8038, 0.8295, 0.7393], ["O", 0.8093, 0.8001, 0.5224], ["Ta", 0.7709, 0.4174, 0.8491], ["La", 0.8088, 0.7736, 0.836], ["Ta", 0.9262, 0.8538, 0.5811], ["O", 0.3331, 0.5589, 0.8534], ["O", 0.1588, 0.1671, 0.4093], ["La", 0.2563, 0.0029, 0.66], ["Ta", 0.048, 0.261, 0.359], ["O", 0.1643, 0.2762, 0.8566], ["O", 0.4439, 0.9642, 0.8901], ["O", 0.3111, 0.4392, 0.6332], ["O", 0.4672, 0.8146, 0.7442], ["O", 0.9935, 0.5576, 0.5458], ["O", 0.5947, 0.5059, 0.3468], ["La", 0.5575, 0.4343, 0.4912], ["O", 0.9985, 0.8862, 0.668], ["Ta", 0.2126, 0.2648, 0.5957], ["Ta", 0.3341, 0.3797, 0.7145], ["O", 0.6954, 0.222, 0.6906], ["La", 0.1162, 0.449, 0.8205], ["O", 0.9045, 0.2517, 0.7442], ["O", 0.666, 0.8194, 0.3295], ["O", 0.9354, 0.8569, 0.3284], ["O", 0.0343, 0.2288, 0.6183], ["O", 0.6247, 0.6584, 0.4406], ["Ta", 0.219, 0.3058, 0.4662], ["Ta", 0.1585, 0.7186, 0.5553], ["O", 0.0882, 0.1928, 0.5246], ["O", 0.8314, 0.6869, 0.6162], ["O", 0.6937, 0.8819, 0.871], ["O", 0.4791, 0.2635, 0.3957], ["Ta", 0.1402, 0.8167, 0.7992], ["O", 0.6477, 0.2439, 0.8688], ["O", 0.0397, 0.6635, 0.4088], ["O", 0.1621, 0.7657, 0.6272], ["La", 0.9091, 0.4163, 0.4314], ["O", 0.3358, 0.2032, 0.5744], ["O", 0.6922, 0.2052, 0.4515], ["O", 0.3119, 0.7249, 0.3794], ["La", 0.2637, 0.6887, 0.6894], ["O", 0.759, 0.4977, 0.4599], ["O", 0.5774, 0.3235, 0.2631], ["O", 0.3724, 0.4475, 0.4354], ["La", 0.4544, 0.7852, 0.8412], ["Ta", 0.5919, 0.749, 0.7234], ["O", 0.7999, 0.5199, 0.6847], ["O", 0.1098, 0.0303, 0.5854], ["O", 0.7905, 0.4478, 0.3558], ["O", 0.443, 0.9761, 0.6708], ["O", 0.2717, 0.1455, 0.3264], ["O", 0.786, 0.0161, 0.5049], ["O", 0.9455, 0.4188, 0.6411], ["O", 0.9329, 0.317, 0.5209], ["Ta", 0.3008, 0.1075, 0.4008], ["Ta", 0.2217, 0.7979, 0.4136], ["Ta", 0.1123, 0.9859, 0.2999], ["O", 0.2892, 0.9933, 0.809], ["La", 0.4236, 0.4159, 0.8568], ["La", 0.9673, 0.104, 0.7042], ["O", 0.4126, 0.3448, 0.7724], ["O", 0.1981, 0.9604, 0.456], ["O", 0.3023, 0.4111, 0.5359], ["Ta", 0.8769, 0.3865, 0.7165], ["O", 0.9396, 0.4598, 0.8712], ["O", 0.1924, 0.8359, 0.726], ["O", 0.1689, 0.3351, 0.7437], ["O", 0.3192, 0.9575, 0.56], ["O", 0.0457, 0.0682, 0.7942], ["O", 0.5485, 0.0732, 0.7839], ["O", 0.0037, 0.0958, 0.3176], ["O", 0.6593, 0.634, 0.6863], ["O", 0.8656, 0.9786, 0.6002], ["O", 0.0543, 0.5229, 0.7359], ["O", 0.1569, 0.8735, 0.2569], ["O", 0.0624, 0.8284, 0.5394], ["O", 0.6972, 0.9579, 0.7048], ["O", 0.8382, 0.884, 0.4216], ["O", 0.4191, 0.0078, 0.4133], ["Ta", 0.8575, 0.3781, 0.5771], ["O", 0.5584, 0.5381, 0.5807], ["O", 0.3263, 0.2017, 0.4769], ["H", 0.1292, 0.0199, 0.2011], ["H", 0.1909, 0.8236, 0.2758], ["H", 0.5728, 0.2463, 0.2459], ["H", 0.2682, 0.3147, 0.3215], ["H", 0.132, 0.2279, 0.8899], ["H", 0.0621, 0.0031, 0.8141], ["H", 0.7268, 0.9587, 0.8944], ["H", 0.0974, 0.1543, 0.8163]]}, "definitions": "The barrier for holes is the channel's valence edge less the insulator's, and that for electrons is the insulator's conduction edge less the channel's. By our own rule, the glass's valence edge passes over one filled level for every 20 anions, which in oxides usually puts it 0.2 to 0.7 eV under the highest, and with nitrogen can put it further. Its conduction edge passes over up to as many empty levels that are spread over fewer than ten atoms.", "run_times": ["r²SCAN and HSE06 on the channel in our DFT code, 2 runs (3 to 12 atoms): 10 to 58 s each on 16 vCPUs (AMD EPYC).", "melt, quench and vibrations of the glass with PET-MAD, 6 runs (96 atoms): 793 to 2,011 s each on 4 vCPUs (AMD EPYC, Intel Xeon).", "r²SCAN relaxation of the glass in our DFT code, 6 runs (96 atoms): 142 to 574 s each on 16 vCPUs (AMD EPYC, Intel Xeon).", "levels of the glass in our DFT code, once with HSE06 and twice with dielectric-dependent PBE0, 6 runs (96 atoms): 222 to 411 s each on 16 vCPUs (AMD EPYC, Intel Xeon).", "melt and quench of the film with PET-MAD, 16 runs (127 atoms): 1,519 to 6,025 s each on 4 vCPUs (AMD EPYC).", "relaxation of the sheet on the film with PET-MAD and D3, 16 runs (163 atoms): 392 to 1,162 s each on 4 vCPUs (AMD EPYC).", "r²SCAN+rVV10 relaxation of the stack in our DFT code, 16 runs (163 atoms): 99 to 319 s each on 16 vCPUs (AMD EPYC, Intel Xeon)."]}